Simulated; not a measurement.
{"formula": "ErMoC2", "space_group": "Pnma", "property": "orbital make-up of the electronic states", "method": {"name": "r²SCAN, with Löwdin's projections of the states", "program": "our DFT code", "known_error": "In our tests on 61 crystals, our DFT code and VASP agreed within 0.05 eV on a centre and 1 point on a share nine times in ten, but another choice of orbitals often changes a share by 10 to 60% of itself, and typically moves a centre by 0.1 eV, or by 0.3 for an early metal's d and 0.7 for a metal's p."}, "notes": ["Our DFT code projects the states on free atoms' orbitals, made orthogonal by Löwdin's method, and our own script averages over energy, so counts and shares are approximate.", "A shell's centre is the mean energy of the middle 80% of its filled states, over all its element's atoms, and its marks are the means around their 10% and 90% points. Its count includes its share of the bonds, so a formally empty shell has one too.", "Energies are from the Fermi level, and states are counted down to −17 eV. A shell may have gaps between its marks, so its centre is a mean and needn't be a level. Weight in a distant band can pull a mark far out, and the centre too.", "Densities of states are of both spins, and are converged to about 5%, except beside narrow peaks and in dips. Those at the Fermi level are averaged over about 0.1 eV, so beside a steep edge they take in its tail.", "The rest of the states lies in shells that aren't named, such as most elements' outer s, or in no orbital, as between the atoms. Most metals' empty p shells aren't projected on, so their neighbours' counts and shares take in part of that weight.", "The d shell of Er is wide enough to take in part of the neighbours' states, so its weight in the filled states and at the Fermi level can be too high.", "The remaining notes are on the crystal's structure and ground state.", "Er is calculated as trivalent, with its 4f electrons held in the core, so their moment and levels are left out. Its PAW file is pslibrary's, regenerated with an added f projector that was set by agreement with VASP."], "structure": {"cell": {"a": 5.665, "b": 3.349, "c": 10.711}, "sites": [["Er", "4c", 0.087, 0.25, 0.1376], ["Mo", "4c", 0.3994, 0.25, 0.8898], ["C", "4c", 0.1575, 0.25, 0.7529], ["C", "4c", 0.2264, 0.25, 0.4847]], "relaxed_in": "r²SCAN", "starting_structure": "a calculated one from the Materials Project"}, "values": {"filled_shells": {"Er 5d": {"electrons_per_atom": 2.1, "centre_eV": null, "lower_mark_eV": null, "upper_mark_eV": -0.9}, "Mo 4d": {"electrons_per_atom": 4.8, "centre_eV": null, "lower_mark_eV": null, "upper_mark_eV": -1.1}, "C 2p": {"electrons_per_atom": 3.2, "centre_eV": -3.45, "lower_mark_eV": -5.3, "upper_mark_eV": -1.3}}, "states_at_the_fermi_level_per_eV_per_atom": 0.35, "mean_states_per_eV_per_atom_in_ranges_from_the_fermi_level": {"−1.5 to 0 eV": 0.31, "−0.3 to 0 eV": 0.28, "0 to 0.3 eV": 0.39, "0 to 1.5 eV": 0.34}, "shares_at_the_fermi_level_percent": {"Mo 4d": 45, "C 2p": 29, "Er 5d": 21, "the rest": 4}, "states_at_the_fermi_level_per_eV_per_atom_of_its_element": {"Er 5d": 0.29, "Mo 4d": 0.63, "C 2p": 0.2}}, "ground_state": {"method": "r²SCAN", "program": "our DFT code", "energy_above_hull_meV_per_atom": 21, "magnetic_order_without_4f_moments": "none"}, "notes_on_the_results": {"notes": ["Part of Er 5d lies far down, among the s bands, which pull its lower mark down to −10.9 eV, and can pull its centre too, which comes out at −4.10 eV, so neither is given as a value.", "Part of Mo 4d lies far down, among the s bands, which pull its lower mark down to −8.7 eV, and can pull its centre too, which comes out at −3.96 eV, so neither is given as a value.", "Within 1.5 eV of the Fermi level the density of states, per eV and atom and averaged over about 0.1 eV, is highest (0.56) at +1.40 eV. Within 1.5 eV of the Fermi level it is lowest (0.17) at +0.75 eV."]}, "run_times": {"this_property": ["Our DFT code, r²SCAN single point with density of states (16 atoms, 308 k-points, 1,440-point k-mesh for the density of states): 48 s on 16 vCPUs (AMD EPYC)."]}}